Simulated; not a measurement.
{"formula": "ScZr2In", "space_group": "I4/mmm", "property": "orbital make-up of the electronic states", "method": {"name": "r²SCAN, with Löwdin's projections of the states", "program": "our DFT code", "known_error": "In our tests on 61 crystals, our DFT code and VASP agreed within 0.05 eV on a centre and 1 point on a share nine times in ten, but another choice of orbitals often changes a share by 10 to 60% of itself, and typically moves a centre by 0.1 eV, or by 0.3 for an early metal's d and 0.7 for a metal's p."}, "notes": ["Our DFT code projects the states on free atoms' orbitals, made orthogonal by Löwdin's method, and our own script averages over energy, so counts and shares are approximate.", "A shell's centre is the mean energy of the middle 80% of its filled states, over all its element's atoms, and its marks are the means around their 10% and 90% points. Its count includes its share of the bonds, so a formally empty shell has one too.", "Energies are from the Fermi level, and states are counted down to −17 eV. A shell may have gaps between its marks, so its centre is a mean and needn't be a level. Weight in a distant band can pull a mark far out, and the centre too.", "Densities of states are of both spins, and are converged to about 5%, except beside narrow peaks and in dips. Those at the Fermi level are averaged over about 0.1 eV, so beside a steep edge they take in its tail.", "The rest of the states lies in shells that aren't named, such as most elements' outer s, or in no orbital, as between the atoms. Most metals' empty p shells aren't projected on, so their neighbours' counts and shares take in part of that weight.", "The d shell of Sc is wide enough to take in part of the neighbours' states, so its weight in the filled states and at the Fermi level can be too high.", "These states are calculated without spin–orbit coupling, which would split In 5p."], "caution": "The crystal's structure or ground state is in some doubt; see the notes after the results.", "values": {"filled_shells": {"Sc 3d": {"electrons_per_atom": 1.8, "centre_eV": -1.19, "lower_mark_eV": -3.6, "upper_mark_eV": -0.3}, "Zr 4d": {"electrons_per_atom": 3.1, "centre_eV": -1.2, "lower_mark_eV": -3.2, "upper_mark_eV": -0.3}, "In 5s": {"electrons_per_atom": 1.2, "centre_eV": -6.06, "lower_mark_eV": -6.9, "upper_mark_eV": -4.1}, "In 5p": {"electrons_per_atom": 2.6, "centre_eV": -2.12, "lower_mark_eV": -3.6, "upper_mark_eV": -0.7}}, "states_at_the_fermi_level_per_eV_per_atom": 0.74, "mean_states_per_eV_per_atom_in_ranges_from_the_fermi_level": {"−1.5 to 0 eV": 1.15, "−0.3 to 0 eV": 1.0, "0 to 0.3 eV": 0.84, "0 to 1.5 eV": 0.99}, "shares_at_the_fermi_level_percent": {"Zr 4d": 62, "Sc 3d": 16, "In 5p": 12, "In 5s": 1, "the rest": 9}, "states_at_the_fermi_level_per_eV_per_atom_of_its_element": {"Sc 3d": 0.47, "Zr 4d": 0.92, "In 5s": 0.02, "In 5p": 0.35}}, "structure": {"cell": {"a": 4.367, "c": 9.447}, "sites": [["Sc", "2a", 0, 0, 0], ["Zr", "4d", 0, 0.5, 0.25], ["In", "2b", 0, 0, 0.5]], "relaxed_in": "r²SCAN", "starting_structure": "a calculated one from the Alexandria database"}, "ground_state": {"method": "r²SCAN", "program": "our DFT code", "energy_above_hull_meV_per_atom": 30, "magnetic_order": "antiferromagnetic"}, "notes_on_the_results": {"notes": ["Within 1.5 eV of the Fermi level the density of states, per eV and atom and averaged over about 0.1 eV, is highest (1.73) at +1.20 eV. It stays above half of that from +0.83 to +1.43 eV. Within 1.5 eV of the Fermi level it is lowest (0.48) at +0.60 eV.", "The remaining notes are on the crystal's structure and ground state.", "DFT often gives a metal weak moments that the real one lacks, so this one's may not be real."]}, "run_times": {"this_property": ["Our DFT code, r²SCAN single point with density of states (8 atoms, 256 k-points, 1,575-point k-mesh for the density of states, spin-polarised): 21 s on 16 vCPUs (AMD EPYC)."]}}